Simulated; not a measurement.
{"material": "amorphous Mg₀.₇In₀.₃O₁.₁₅ on 4H-SiC", "family": "amorphous insulators on GaN and silicon carbide", "design": {"channel": "4H-SiC", "host": "Mg", "guest": "In", "share": 0.3, "nitrogen": 0}, "what": "one cell of amorphous Mg₀.₇In₀.₃O₁.₁₅", "formula": "In18Mg42O69", "method": "Quenched from the melt with the learned potential PET-MAD, which also gave the vibrations, and relaxed with its cell in r²SCAN (our DFT code). The gap with vibrations is from one snapshot, so its difference from the gap at rest is noisy. A gap is at Γ. It passes over one filled level for every 20 anions, and up to as many empty ones that are spread over fewer than ten atoms. The optical permittivity is from r²SCAN in VASP.", "check_against_measurements": {"summary": "Barriers for holes were compared with 18 photoemission values from three groups, mostly of simple oxides on GaN. A change of insulator within one group's values was 0.63 eV off, against 1.03 eV for predicting no change, but among the metal oxides alone it was hardly better than predicting no change. Barriers for electrons failed the same check (1.6 eV off, no better than no change), and oxynitrides, the interface's own dipole and the other properties are unchecked.", "properties": {"barrier for holes": {"bar": "missed, with an error in a change of 0.63 eV, where 0.5 was allowed and predicting no change gives 1.03", "least_change_taken_as_resolved": "0.65 eV"}}, "failed": {"barrier for electrons": "an error in a change of 1.63 eV, against a bar of 0.50 and 1.60 for predicting no change"}}, "known_limit": "Against 12 measured cases on GaN and SiC, ten of this method's conduction edges were within about 0.8 eV, as often high as low. MgO's was about 3 eV too low, and that of an oxide of Al and Ti 1.5 eV too high. So a change in the barrier for electrons between insulators was no better than predicting none.", "caveats": ["By our own rule, a cell is partly crystallised if its cations' strongest Bragg peak is over half a perfect crystal's. Glassy ones have 0.15 to 0.4 of it, and some lie between.", "The hybrid's gaps of these glasses can miss those of real films by about 2 eV either way. Silica's is 9.9 eV against a measured 8.9 (Afanas'ev and Stesmans, 2000), and MgO's barriers on GaN are 2.3 eV for holes and 0.1 for electrons, against a measured 1.2 and 2.8 (Supardan and colleagues, 2019)."], "quench_ps": 13.8, "partly_crystallised": false, "density_g_cm3": 4.258, "optical_permittivity_zz": 3.445, "gap_ev": {"r2scan": 2.073, "hse06": 3.035, "dielectric_dependent_pbe0": 4.128, "dielectric_dependent_pbe0_with_vibrations": 3.953}, "cations": {"In": {"anions_around": 5.111, "median_bond_angstrom": 2.151}, "Mg": {"anions_around": 4.452, "median_bond_angstrom": 2.017}}, "largest_force_left_ev_angstrom": 0.041, "structure_from_learned_potential": {"lattice_angstrom": [[11.797, 0.0, 0.0], [0.0, 11.797, 0.0], [0.0, 0.0, 11.797]], "sites_fractional": [["O", 0.4199, 0.4596, 0.0271], ["O", 0.0086, 0.47, 0.6584], ["O", 0.8941, 0.4987, 0.2327], ["Mg", 0.7954, 0.1396, 0.6945], ["O", 0.3889, 0.1002, 0.4066], ["Mg", 0.5269, 0.258, 0.7766], ["O", 0.4528, 0.9797, 0.2114], ["O", 0.772, 0.8439, 0.5381], ["Mg", 0.761, 0.4226, 0.1717], ["O", 0.6999, 0.3573, 0.0289], ["O", 0.0031, 0.9307, 0.6591], ["O", 0.2013, 0.0766, 0.5839], ["O", 0.7301, 0.9797, 0.7215], ["O", 0.3305, 0.6565, 0.5461], ["Mg", 0.9264, 0.1465, 0.996], ["O", 0.2657, 0.5335, 0.2065], ["O", 0.2189, 0.9079, 0.1151], ["Mg", 0.9439, 0.8085, 0.5586], ["O", 0.4579, 0.7282, 0.0927], ["Mg", 0.0186, 0.1844, 0.7859], ["Mg", 0.7863, 0.8663, 0.0665], ["Mg", 0.6831, 0.6498, 0.2395], ["O", 0.6435, 0.6216, 0.9326], ["Mg", 0.4498, 0.7768, 0.5577], ["Mg", 0.4489, 0.8956, 0.7736], ["In", 0.2739, 0.2521, 0.628], ["Mg", 0.9445, 0.9194, 0.8212], ["Mg", 0.8083, 0.6535, 0.9417], ["In", 0.71, 0.6735, 0.5175], ["O", 0.2372, 0.1956, 0.036], ["O", 0.6346, 0.9173, 0.0089], ["In", 0.7765, 0.3368, 0.865], ["In", 0.4413, 0.5753, 0.173], ["In", 0.1686, 0.9661, 0.7404], ["O", 0.6693, 0.0081, 0.3765], ["Mg", 0.2249, 0.2483, 0.8778], ["O", 0.1472, 0.0987, 0.8535], ["Mg", 0.4615, 0.1461, 0.2588], ["Mg", 0.5758, 0.4385, 0.351], ["In", 0.6552, 0.9907, 0.5596], ["O", 0.8806, 0.9079, 0.1983], ["O", 0.1049, 0.7505, 0.5334], ["O", 0.5618, 0.3918, 0.5183], ["Mg", 0.328, 0.8148, 0.0194], ["O", 0.3399, 0.2721, 0.2349], ["In", 0.2308, 0.5166, 0.0325], ["Mg", 0.2442, 0.1893, 0.3617], ["O", 0.0405, 0.1133, 0.1073], ["Mg", 0.5679, 0.7646, 0.9643], ["In", 0.7998, 0.8842, 0.3538], ["In", 0.0792, 0.4936, 0.2541], ["Mg", 0.9366, 0.2792, 0.3332], ["O", 0.7615, 0.6543, 0.6965], ["O", 0.4036, 0.9268, 0.9298], ["Mg", 0.5887, 0.477, 0.9783], ["Mg", 0.0988, 0.7061, 0.8913], ["Mg", 0.1639, 0.4639, 0.74], ["O", 0.554, 0.4378, 0.8094], ["In", 0.3897, 0.2778, 0.0576], ["In", 0.7193, 0.0284, 0.8941], ["O", 0.8221, 0.8284, 0.8929], ["O", 0.5822, 0.2499, 0.3295], ["O", 0.9741, 0.8984, 0.4122], ["O", 0.0425, 0.6754, 0.2397], ["Mg", 0.9232, 0.6446, 0.1401], ["Mg", 0.5414, 0.8994, 0.3274], ["O", 0.7762, 0.7034, 0.1128], ["O", 0.8954, 0.0761, 0.8468], ["O", 0.608, 0.505, 0.1878], ["Mg", 0.2964, 0.41, 0.3323], ["Mg", 0.604, 0.6107, 0.7669], ["In", 0.0681, 0.583, 0.5465], ["Mg", 0.8555, 0.5145, 0.3944], ["O", 0.9496, 0.1698, 0.6311], ["O", 0.6991, 0.5504, 0.3872], ["O", 0.657, 0.7771, 0.339], ["Mg", 0.7175, 0.3418, 0.5511], ["Mg", 0.2255, 0.7322, 0.6468], ["O", 0.1464, 0.632, 0.747], ["O", 0.4252, 0.5242, 0.3595], ["In", 0.4872, 0.2307, 0.4847], ["O", 0.3057, 0.8724, 0.6796], ["Mg", 0.1712, 0.0359, 0.0119], ["O", 0.8025, 0.3618, 0.6878], ["O", 0.0946, 0.8707, 0.8749], ["Mg", 0.8593, 0.5227, 0.7177], ["Mg", 0.7209, 0.8121, 0.7527], ["O", 0.5517, 0.6432, 0.5946], ["O", 0.4077, 0.8661, 0.422], ["Mg", 0.9849, 0.4539, 0.9594], ["O", 0.8667, 0.3637, 0.46], ["Mg", 0.7349, 0.1655, 0.3766], ["O", 0.9036, 0.6438, 0.4874], ["O", 0.0879, 0.4191, 0.0901], ["In", 0.6825, 0.2052, 0.1229], ["O", 0.9839, 0.627, 0.9873], ["O", 0.6774, 0.1922, 0.8187], ["Mg", 0.948, 0.3295, 0.602], ["Mg", 0.0769, 0.7709, 0.3717], ["O", 0.7838, 0.0879, 0.0505], ["O", 0.0991, 0.3067, 0.2995], ["O", 0.1392, 0.2916, 0.7281], ["O", 0.3109, 0.3096, 0.4654], ["O", 0.3951, 0.2651, 0.8762], ["O", 0.2202, 0.4255, 0.8898], ["O", 0.5188, 0.1598, 0.0925], ["O", 0.7928, 0.2703, 0.2426], ["Mg", 0.3873, 0.4285, 0.8384], ["In", 0.027, 0.0511, 0.5197], ["O", 0.2198, 0.6888, 0.0095], ["Mg", 0.3601, 0.994, 0.5392], ["In", 0.4329, 0.5112, 0.5611], ["O", 0.1606, 0.0441, 0.3349], ["In", 0.2976, 0.9313, 0.2856], ["O", 0.3273, 0.433, 0.6791], ["O", 0.9489, 0.2901, 0.9138], ["O", 0.2278, 0.7714, 0.3051], ["Mg", 0.493, 0.9944, 0.0512], ["O", 0.6957, 0.1712, 0.5479], ["O", 0.4388, 0.1856, 0.6486], ["Mg", 0.1278, 0.2584, 0.1395], ["O", 0.5033, 0.9341, 0.6145], ["Mg", 0.2921, 0.6439, 0.3858], ["In", 0.0027, 0.0226, 0.2528], ["O", 0.1647, 0.5251, 0.4093], ["O", 0.8447, 0.4987, 0.8789], ["Mg", 0.1615, 0.7514, 0.1537], ["O", 0.918, 0.1201, 0.3815], ["O", 0.5616, 0.7785, 0.795]]}, "structure_after_r2scan": {"lattice_angstrom": [[11.649, 0.303, 0.111], [0.303, 11.72, 0.191], [0.111, 0.191, 11.986]], "sites_fractional": [["O", 0.4181, 0.4585, 0.0224], ["O", 0.0101, 0.4593, 0.6445], ["O", 0.8854, 0.5003, 0.23], ["Mg", 0.8028, 0.1358, 0.6888], ["O", 0.4005, 0.1062, 0.4107], ["Mg", 0.5255, 0.2569, 0.7723], ["O", 0.446, 0.9838, 0.2172], ["O", 0.7703, 0.8523, 0.5361], ["Mg", 0.7565, 0.4229, 0.1628], ["O", 0.7, 0.357, 0.0187], ["O", 0.0082, 0.9284, 0.6498], ["O", 0.2073, 0.0739, 0.5912], ["O", 0.7268, 0.9842, 0.719], ["O", 0.3318, 0.6488, 0.5604], ["Mg", 0.9498, 0.1231, 0.9838], ["O", 0.2574, 0.5385, 0.1958], ["O", 0.2227, 0.8939, 0.1211], ["Mg", 0.9445, 0.8115, 0.5547], ["O", 0.4639, 0.7271, 0.0877], ["Mg", 0.0234, 0.1821, 0.7786], ["Mg", 0.7866, 0.8811, 0.0698], ["Mg", 0.6757, 0.6587, 0.2412], ["O", 0.6561, 0.6117, 0.9289], ["Mg", 0.4342, 0.7821, 0.5741], ["Mg", 0.4422, 0.9017, 0.7835], ["In", 0.2721, 0.2531, 0.6273], ["Mg", 0.942, 0.9145, 0.8079], ["Mg", 0.819, 0.6494, 0.9347], ["In", 0.7077, 0.6841, 0.5175], ["O", 0.2491, 0.1873, 0.0396], ["O", 0.6292, 0.9266, 0.0071], ["In", 0.7917, 0.3324, 0.862], ["In", 0.4383, 0.5724, 0.1683], ["In", 0.1704, 0.9638, 0.7436], ["O", 0.6602, 0.0201, 0.3788], ["Mg", 0.2262, 0.2406, 0.8826], ["O", 0.1465, 0.0917, 0.8628], ["Mg", 0.4713, 0.1516, 0.2649], ["Mg", 0.574, 0.4506, 0.357], ["In", 0.6467, 0.0007, 0.5626], ["O", 0.8779, 0.9108, 0.2013], ["O", 0.1044, 0.7412, 0.5291], ["O", 0.5567, 0.4002, 0.5246], ["Mg", 0.3311, 0.8091, 0.014], ["O", 0.339, 0.2758, 0.234], ["In", 0.2233, 0.512, 0.0315], ["Mg", 0.2444, 0.1929, 0.3618], ["O", 0.0505, 0.1064, 0.1109], ["Mg", 0.594, 0.7596, 0.9798], ["In", 0.7968, 0.8925, 0.3554], ["In", 0.0758, 0.4877, 0.252], ["Mg", 0.9316, 0.2775, 0.3258], ["O", 0.7668, 0.6623, 0.6949], ["O", 0.3774, 0.949, 0.9362], ["Mg", 0.5817, 0.4754, 0.9624], ["Mg", 0.0957, 0.7012, 0.8936], ["Mg", 0.1527, 0.4581, 0.7411], ["O", 0.5296, 0.4668, 0.7916], ["In", 0.3945, 0.2766, 0.0601], ["In", 0.7197, 0.0292, 0.8884], ["O", 0.8199, 0.8301, 0.8882], ["O", 0.5807, 0.2664, 0.3371], ["O", 0.9756, 0.896, 0.4067], ["O", 0.0398, 0.6721, 0.234], ["Mg", 0.9169, 0.6493, 0.1389], ["Mg", 0.5349, 0.9107, 0.341], ["O", 0.7647, 0.715, 0.1069], ["O", 0.8977, 0.0755, 0.8323], ["O", 0.6115, 0.5115, 0.1932], ["Mg", 0.3, 0.4163, 0.3326], ["Mg", 0.6054, 0.6258, 0.7708], ["In", 0.0672, 0.5751, 0.5361], ["Mg", 0.848, 0.5172, 0.3892], ["O", 0.959, 0.1702, 0.6238], ["O", 0.6902, 0.5616, 0.3951], ["O", 0.6574, 0.7866, 0.3417], ["Mg", 0.7136, 0.3444, 0.552], ["Mg", 0.2125, 0.7241, 0.6537], ["O", 0.1285, 0.6246, 0.751], ["O", 0.421, 0.5307, 0.3446], ["In", 0.4843, 0.2414, 0.4851], ["O", 0.307, 0.852, 0.6931], ["Mg", 0.2031, 0.0273, 0.0121], ["O", 0.8013, 0.3659, 0.6839], ["O", 0.0899, 0.863, 0.865], ["Mg", 0.8637, 0.5228, 0.7125], ["Mg", 0.7191, 0.8179, 0.7529], ["O", 0.5539, 0.6584, 0.6084], ["O", 0.3986, 0.8668, 0.4307], ["Mg", 0.9976, 0.4425, 0.9576], ["O", 0.8565, 0.3617, 0.4511], ["Mg", 0.7324, 0.1735, 0.3765], ["O", 0.903, 0.6445, 0.4751], ["O", 0.0875, 0.4093, 0.095], ["In", 0.6991, 0.1979, 0.1086], ["O", 0.9841, 0.6192, 0.9914], ["O", 0.6803, 0.1999, 0.8182], ["Mg", 0.9428, 0.3284, 0.5873], ["Mg", 0.0706, 0.758, 0.3671], ["O", 0.7995, 0.072, 0.0388], ["O", 0.0959, 0.3008, 0.3014], ["O", 0.1441, 0.2854, 0.7376], ["O", 0.3025, 0.3096, 0.4646], ["O", 0.4009, 0.2678, 0.8811], ["O", 0.2026, 0.4211, 0.8944], ["O", 0.5306, 0.1592, 0.1014], ["O", 0.7926, 0.2661, 0.2315], ["Mg", 0.3716, 0.4302, 0.8419], ["In", 0.0358, 0.0487, 0.5113], ["O", 0.2242, 0.6859, 0.0031], ["Mg", 0.3593, 0.0, 0.533], ["In", 0.4479, 0.5149, 0.6091], ["O", 0.1606, 0.045, 0.3466], ["In", 0.2924, 0.9218, 0.2861], ["O", 0.3166, 0.4269, 0.6856], ["O", 0.959, 0.2782, 0.9145], ["O", 0.2285, 0.7618, 0.3109], ["Mg", 0.4835, 0.9981, 0.0565], ["O", 0.6986, 0.1747, 0.549], ["O", 0.4437, 0.1923, 0.6492], ["Mg", 0.1325, 0.2487, 0.1431], ["O", 0.4964, 0.9378, 0.6197], ["Mg", 0.2996, 0.6426, 0.4032], ["In", 0.0037, 0.0186, 0.2542], ["O", 0.1662, 0.5236, 0.4008], ["O", 0.862, 0.493, 0.87], ["Mg", 0.1776, 0.7299, 0.1604], ["O", 0.9146, 0.119, 0.3799], ["O", 0.564, 0.7889, 0.8139]]}, "run_times": ["r²SCAN and HSE06 on the channel's crystal in our DFT code (8 atoms): 8 s on 16 vCPUs (Intel Xeon).", "melt, quench and vibrations of the glass with PET-MAD, 6 runs (129 atoms): 2,327 to 3,607 s each on 4 vCPUs (AMD EPYC).", "r²SCAN relaxation of the glass in our DFT code, 6 runs (129 atoms): 152 to 751 s each on 16 vCPUs (Intel Xeon).", "levels of the glass in our DFT code, once with HSE06 and twice with dielectric-dependent PBE0, 6 runs (129 atoms): 602 to 876 s each on 16 vCPUs (Intel Xeon).", "melt and quench of the insulator on the channel with PET-MAD, 10 runs (296 atoms): 1,279 to 1,688 s each on 16 vCPUs (AMD EPYC).", "r²SCAN relaxation of the stack in our DFT code, 10 runs (392 atoms): 241 to 1,007 s each on 16 vCPUs (Intel Xeon)."]}